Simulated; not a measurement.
{"defect": "a vacancy of O", "passivant": "S", "place": "0.8 Å into the Si from interface 1, Si(001) under SiO₂", "stack": "SiO₂ on Si(001) (model 2)", "series": ["the passivants of one O vacancy (at O238, a vacancy of O) in a stack of SiO₂ on Si(001) (model 2), by the passivant"], "model": "The clean cell has 257 atoms and is 12.2 × 12.2 Å in the plane. It repeats 18 Å of Si and 12 Å of amorphous SiO₂, with no vacuum. In the plane the Si has r²SCAN's lattice constant (a = 5.444 Å). The film is one small, fully bonded network of about 2.2 g/cm³, which stands in for the glass. The channel's atoms with one, two and three bonds to O number 5, 4 and 3 at interface 1, and 3, 4 and 5 at interface 2. The cell is one of 48 networks that were annealed by switching bonds under a model of springs, with six H atoms on chosen sorts of site. The learned potential PET-MAD relaxed the lowest, and r²SCAN chose among eight for a low energy, a clean gap, a small field in the channel and a usual density. The cell was aged until 47 anneals and pushes with PET-MAD proposed nothing that r²SCAN put 0.01 eV lower. r²SCAN then relaxed its atoms and its period. A real interface has many local structures, and this is only one.", "method": "Plane-wave PAW DFT in our DFT code, with waves that fade out about a cutoff of 510 eV and end at 561, the one k-point (¼, ¼, ¼) and 0.01 eV of Gaussian smearing. The meta-GGA r²SCAN and the screened hybrid HSE06 each relaxed all the atoms, at a fixed lattice. The learned potential PET-MAD, which knows no charge, relaxed 46 starts of the bare defect and 48 with the passivant, and proposed their forms. Rough neutral single points, and then the relaxed states' orbitals, suggested which charges could be stable with the Fermi level between about -1.6 and 2.7 eV on HSE06's scale below. No charge past ±4 was tried, nor past ±2 in a cell that differs from the clean one only by an O atom or an added H. r²SCAN relaxed the likeliest forms, and any that were built by rule, with the charge +2, +1, 0, −1 or −2 when bare and 0, −1 or −2 with the passivant. In each charge that the bare defect or the passivated one held, it also relaxed any new form among the lowest two that another learned potential found from those forms and 32 or more distortions. For the bare and the passivated defect that search had two rounds, whose starts and forms are counted together, repeats included. The second had more and other distortions, and handed up to twice as many forms to r²SCAN. HSE06 relaxed the lowest of them, and further starts. Each charge's lowest state was then solved again with a free spin and a search for lower electronic states. A charge counts only if it stays at the defect, and its periodic images are removed by this study's own solution of Komsa and Pasquarello's model for layered dielectrics. The single points are only of the charges that HSE06 holds. So small a cell can't show a shallow level. A layer's band edges are calculated apart, in the same functional on a k-mesh, and lined up by the potential at its inner atoms. They are the bulk material's, and lack a thin layer's confinement, though a monolayer's are those of the lone sheet. A crystal's have r²SCAN's shift from spin–orbit coupling, which nothing else has, and a glass's lie in the tails of its bands. No energy has vibrations or temperature.", "known_errors": "Against 10 measured activation energies of H₂'s reaction with dangling bonds and of the H's loss, with zero-point terms, HSE06 was 0.35 eV off on average (16% of their size). That missed our marks, but beat predicting no change between like cases. The others' mean misses were: HISS 0.36 eV (17%), r²SCAN 0.39 eV (18%). At the Si and Ge of a channel, its barriers counted from H₂ in the gas were on average 0.33 eV too low (21%), and its energies to free an H atom 0.48 eV too high (18%). Some of the measured barriers count from H₂ dissolved in the oxide, which could move that first error by 0.1 eV (6%) either way. Those are all in Si, SiGe, SiC or SiO₂, and no other material's, passivant's or step's energy was checked. r²SCAN's anharmonic X–H stretches were on average 2.6% from 12 measured ones, some of them on free surfaces. That failed our check, as it did no better between like cases than predicting no change. Against 10 measured levels of dangling bonds at Si and SiC under SiO₂, HSE06 was 0.58 eV off on average (28% of the gap). That failed our check, as it did no better between like cases than predicting no change. On Si its +1/0 levels were on average 0.31 eV too low (28%), and its 0/−1 levels 0.13 eV too high (12%). On SiC those of a C adatom over a second-layer C, which may not be the measured centre, were 2.01 eV too high (62%). Against 46 measured levels of main-group defects in bulk crystals, placed in the middle of such stacks' channels, HSE06 gave a value for 43, and was 0.13 eV off on average (7% of the gap). That missed our marks, but beat predicting no change between like cases. Against 24 measured levels of transition metals placed likewise, HSE06 was 0.18 eV off on average (13% of the gap). That passed our check. Against 9 measured levels in insulators, which are less surely assigned, HSE06 gave a value for 7, and was 0.54 eV off on average (8% of the insulator's calculated gap), mostly too low. That missed our marks, but beat predicting no change between like cases. Against 36 measured valence offsets at insulators, HSE06 was 0.73 eV off on average (36% of their size), mostly too low. That missed our marks, but beat predicting no change between like cases. HSE06's isotropic hyperfine couplings were a median of 22% from 9 measured ones. That missed our marks, but beat predicting no change between like cases. This stack's HSE06 barrier for holes from Si into amorphous SiO₂, as a mean over its interfaces, is 0.73 eV (16%) under the median of 4 laboratories' measurements. This stack's HSE06 barrier for electrons from the valence edge of Si into amorphous SiO₂, as a mean over its interfaces, is 0.51 eV (12%) under the median of 2 laboratories' measurements. A 4×4 k-mesh moved r²SCAN's formation energies of seven defects by up to 0.03 eV (about 1%) in a stack on Si that is 12 Å wide, and a Si vacancy's by 0.18 eV (about 5%) in one of 11 Å. The search for forms had one round unless the method says two, and it can miss a lower one, above all in a glass. After one round, a harder search put some charge over 0.1 eV lower in r²SCAN in 18 of 70 random defects, by 0.55 eV on average (19% of those formation energies) and up to 1.3. After two, a third round did so in 8 of 50 others, by 0.47 eV on average (23% of those formation energies) and up to 1.0. A state with fewer than two unpaired electrons had our DFT code's light search for lower electronic states, and its standard one lowered none of 180 such states. In 139 defects, VASP's r²SCAN levels on the same structures differed by 0.02 eV on average (0.8% of the first layer's HSE06 gap). In 73 cases drawn at random, a wider search from another seed found a passivated form over 0.1 eV lower in r²SCAN for 21, by up to 3.44 eV (74% of its binding energy). In 69 cases, VASP's r²SCAN binding energy on the same structures differed by 0.03 eV on average (0.5%).", "notes": ["Bare: Other charges were tried only in r²SCAN, which gave none that HSE06 took up. This cell can't show a shallow level.", "With the passivant: Other charges were tried only in r²SCAN, which gave none that HSE06 took up. This cell can't show a shallow level."], "conventions": "Edges, levels and orbitals count from each functional's own valence edge of Si, where that layer comes nearest to the bare defect. A built-in field makes that edge vary with depth, which moves any energy that changes the charge. A binding energy is what it takes to remove the passivant, and a reaction energy is negative where passivation gives energy off. A solid element has its r²SCAN structure, a dense k-mesh, and no spin unless it's Cr, Mn, Fe, Co or Ni. An energy at an edge or at mid-gap has the Fermi level there in Si, and each defect in its lowest held charge. Atoms keep their numbers in the clean stack, added ones follow those, and z runs across the layers. Each near atom is at its periodic image nearest the defect, so a bond may cross the cell's edge. An IAO charge is an atom's charge in our DFT code's intrinsic atomic orbitals.", "band_edges_eV": {"HSE06": {"Si": {"valence": 0.0, "conduction": 1.13}, "amorphous SiO₂": {"valence": -3.76, "conduction": 3.71}}, "HISS": {"Si": {"valence": 0.0, "conduction": 1.41}, "amorphous SiO₂": {"valence": -4.24, "conduction": 4.3}}, "TASK": {"Si": {"valence": 0.0, "conduction": 1.0}, "amorphous SiO₂": {"valence": -3.48, "conduction": 5.02}}, "r²SCAN": {"Si": {"valence": 0.0, "conduction": 0.76}, "amorphous SiO₂": {"valence": -3.16, "conduction": 3.2}}, "G₀W₀ from HSE06, in the bulk crystal, on HSE06's scale, with no like correction to the defect's levels": {"known_error": "G₀W₀'s edges aren't shown to be better than the hybrids'. It has no vertex terms or vibrations, its gap of Si is 1.41 eV, or 26% over the 1.12 measured at room temperature, and a start from r²SCAN made seven crystals' gaps 6 to 15% narrower.", "Si": {"valence": -0.55, "conduction": 0.86}}}, "binding_energy_eV": {"against a free S atom": {"with both in charge 0": {"HSE06": 3.89, "HISS": 3.92, "r²SCAN": 4.18}, "at the valence edge": {"HSE06": 3.89, "HISS": 3.92, "r²SCAN": 4.18}, "at mid-gap": {"HSE06": 3.89, "HISS": 3.92, "r²SCAN": 4.18}, "at the conduction edge": {"HSE06": 3.89, "HISS": 3.92, "r²SCAN": 4.18}}}, "reaction_energy_at_mid-gap_eV": {"exchanging atoms with orthorhombic S₈": {"HSE06": -1.04, "HISS": -1.22, "r²SCAN": -1.23}, "from H₂S, giving off H₂": {"HSE06": -0.62, "HISS": -0.73, "r²SCAN": -0.95}}, "effect on the gap of Si": {"bare, it is neutral across the gap; with the passivant, it is neutral across the gap": ["HSE06", "HISS", "r²SCAN"]}, "lowest_held_charges_as_the_Fermi_level_rises_through_that_gap": {"bare": {"HSE06": ["0"], "HISS": ["0"], "TASK": ["0"], "r²SCAN": ["0"]}, "passivated": {"HSE06": ["0"], "HISS": ["0"], "r²SCAN": ["0"]}}, "charge_transition_levels_eV": {"bare": "No deep level was found.", "passivated": "No deep level was found."}, "agreement_of_the_functionals": {"spread_of_the_binding_energy_at_mid-gap": "0.29 eV, or 7% of HSE06's binding energy", "all_give_the_reaction_with_the_elements_one_sign": true, "all_give_one_effect_on_the_gap": true}, "bare_at_mid-gap_in_HSE06": [{"charge": "0", "net_spin_moment_mu_B": 0, "atoms": [{"atom": "Si5", "bonds_angstrom": {"O226": 1.641, "Si111": 2.443, "Si128": 2.445, "Si120": 2.478}, "bond_angles_degrees": [98.3, 110.1, 110.7, 111.8, 112.5, 112.8], "iao_charge": 0.57, "iao_charge_in_the_clean_stack": 1.03}, {"atom": "Si128", "bonds_angstrom": {"Si131": 2.334, "Si119": 2.346, "Si114": 2.385, "Si5": 2.445}, "bond_angles_degrees": [94.9, 98.4, 105.4, 108.9, 113.0, 136.3], "iao_charge": -0.15, "iao_charge_in_the_clean_stack": 0.49}], "distances_across_the_defect_angstrom": {"Si5–Si128": 2.45}, "new_bonds_angstrom": {"Si5–Si128": 2.45}, "largest_move_of_a_host_atom_angstrom": {"within 5 Å": 0.74, "beyond": 0.49}, "included_correction_for_periodic_images_eV": 0.0}], "passivated_in_HSE06": [{"charge": "0", "net_spin_moment_mu_B": 0, "atoms": [{"atom": "S258", "bonds_angstrom": {"Si5": 2.145, "Si128": 2.149}, "bond_angles_degrees": [104.4], "iao_charge": -0.39}], "new_bonds_angstrom": {"Si5–S258": 2.14, "Si128–S258": 2.15}, "largest_move_of_a_host_atom_angstrom": {"within 5 Å": 0.76, "beyond": 0.46}, "included_correction_for_periodic_images_eV": 0.0, "near_atoms_angstrom": {"S258": [0.0, 0.0, 0.0], "Si5": [-0.7, 1.57, -1.28], "Si128": [0.72, -1.51, -1.35], "O226": [-0.99, 2.77, -0.21], "O191": [0.59, -3.02, 1.45], "Si131": [1.58, -3.02, 0.17], "O207": [-0.39, 0.42, 3.48], "Si119": [-1.14, -2.3, -2.52], "Si153": [-1.91, 2.86, 1.11], "O202": [1.58, 1.92, 2.64], "Si111": [1.24, 2.42, -2.41], "O225": [-1.01, 2.61, 2.4], "Si114": [2.6, -0.93, -2.64], "Si170": [0.12, 1.94, 3.32], "O221": [3.0, -2.37, 0.67], "O215": [-3.25, 1.95, 0.97], "Si120": [-2.73, 1.19, -2.54]}}], "higher_forms_with_the_passivant": {"charge 0": {"HSE06": [{"eV_higher": 0.14, "net_spin_moment_mu_B": 0, "new_bonds_angstrom": {"Si5–Si153": 2.32, "Si5–S258": 2.12, "Si120–O226": 1.62, "Si128–S258": 2.15}, "broken_bonds_angstrom": {"Si5–Si120": 3.16, "Si153–O226": 2.88}}], "r²SCAN": [{"eV_higher": 0.17, "net_spin_moment_mu_B": 0, "new_bonds_angstrom": {"Si5–Si153": 2.33, "Si5–S258": 2.13, "Si120–O226": 1.62, "Si128–S258": 2.16}, "broken_bonds_angstrom": {"Si5–Si120": 3.16, "Si153–O226": 2.88}}, {"eV_higher": 0.24, "net_spin_moment_mu_B": 0, "new_bonds_angstrom": {"Si5–Si153": 2.31, "Si5–S258": 2.13, "Si111–O226": 1.65, "Si128–S258": 2.17}, "broken_bonds_angstrom": {"Si5–Si111": 3.21, "Si153–O226": 3.24}}, {"eV_higher": 0.58, "net_spin_moment_mu_B": 0, "new_bonds_angstrom": {"Si5–Si128": 2.39, "Si128–S258": 2.12, "Si131–S258": 2.11}, "broken_bonds_angstrom": {"Si128–Si131": 3.21}}]}}, "charges_tried_and_not_held_with_the_passivant": {"r²SCAN": {"−1": "an electron lay in the stack's own empty states, wholly or in part", "−2": "an electron lay in the stack's own empty states, wholly or in part"}}, "run_times": ["r²SCAN relaxation in our DFT code, 13 runs (256 to 257 atoms): 65 to 368 s each on 16 vCPUs (AMD EPYC).", "search of the defect's forms with the learned potential PET-MAD, 4 runs (256 to 257 atoms): 234 to 521 s each on 16 vCPUs (AMD EPYC).", "r²SCAN single point with a search for lower states in our DFT code, 2 runs (256 to 257 atoms): 113 to 127 s each on 16 vCPUs (AMD EPYC).", "r²SCAN rough single points on the proposed forms in our DFT code, 6 runs (256 to 257 atoms): 35 to 198 s each on 16 vCPUs (AMD EPYC, AMD EPYC 9755, Intel Xeon).", "relaxations with a learned potential, and not DFT, 4 runs (256 to 257 atoms): 3 to 7 s each on one shared H100.", "HSE06 relaxation in our DFT code (257 atoms): 22 s on one H200.", "HSE06 single point with a search for lower states in our DFT code (257 atoms): 37 s on one H200.", "HSE06 relaxation in our DFT code (256 atoms): 215 s on 16 vCPUs (AMD EPYC).", "HSE06 single point with a search for lower states in our DFT code (256 atoms): 448 s on 32 vCPUs (AMD EPYC).", "HISS single point with a search for lower states in our DFT code (256 atoms): 455 s on 32 vCPUs (AMD EPYC).", "HISS single point with a search for lower states in our DFT code (257 atoms): 46 s on one H200.", "TASK single point with a search for lower states in our DFT code, 2 runs (256 to 257 atoms): 110 to 122 s each on 16 vCPUs (AMD EPYC).", "r²SCAN relaxation in our DFT code, 11 runs (257 atoms): 11 to 18 s each on one H100.", "r²SCAN single point with a search for lower states in our DFT code (257 atoms): 12 s on one H100.", "HSE06 relaxation in our DFT code, 2 runs (257 atoms): 15 s each on one H100.", "HSE06 single point with a search for lower states in our DFT code (257 atoms): 35 s on one H100.", "HISS single point with a search for lower states in our DFT code (257 atoms): 51 s on one H100."]}